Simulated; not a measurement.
{"formula": "La5ScZn4", "space_group": "P4/mmm", "property": "barrier to an atom's migration", "of": {"atom": "La", "mechanism": "interstitial", "path": "the easiest"}, "method": {"name": "r²SCAN in a supercell, on paths from nudged elastic bands in the learned potential PET-OMat", "program": "The DFT code, with UPET 0.3.1 and ASE 3.30 for the paths", "known_error": ""}, "notes": ["The barrier is the least energy, above the lowest form of one isolated interstitial, at which the hops that were found join into an endless path. The energy to make the interstitial, its binding to other defects, and zero-point motion are left out.", "The supercell has 90 atoms and repeats every 11.3 Å, with the crystal's lattice held. The interstitial is neutral, since the crystal is a metal.", "The potential's own figures, the hops' lengths and the size corrections come from structures that the learned potential PET-OMat relaxed and DFT didn't. The potential was trained on PBE.", "Each energy has its own size correction, for the strain between the defect and its periodic copies, which the potential finds in a cell of 180 atoms.", "PET-OMat takes no spins as input, and learned mostly from parallel ones.", "The search follows a limited number of forms and hops, and can miss a lower path.", "Fixed settings of the search for hops, unless a run says otherwise: BFGS relaxes the defect's forms to 0.015 eV/Å or for 150 steps, whichever comes first. Each hop is first relaxed halfway along, in up to 5 of the roomiest ways past the atoms in between. Only hops that may bear on a barrier, and a few more, get a band, by one of those ways. Another way gets one only if its middle lies below that band's top, so a lower way can be missed. A band starts with 5 to 9 images between its ends, and has springs of 1 eV/Å² and the improved tangent. FIRE moves it to 0.3 eV/Å or for 25 steps, and then, with its top image climbing and looser limits for the others, to 0.04 eV/Å or for 80 steps. A band that passes a resting place is split there. A top image that hasn't settled is then moved on its own, by BFGS. A hop is given up if its ends relax to other places, if over 0.12 eV/Å is left on its top image, or if an atom jumps over 2.2 Å between images. In a larger cell BFGS relaxes each form and saddle to 0.01 eV/Å or for 110 steps, with a saddle kept from moving along its unstable mode, or along its band if none is found. It counts as lost there if its fastest atom's distance to one of its 4 nearest neighbours changes by over 0.3 Å. Any band still running 120 minutes into the search is stopped, and so is any relaxation at 180 minutes.", "Fixed settings of the denser bands in PET-OMat: up to 12 hops that still have no saddle, and may decide the easiest path or the barrier that was asked for, get such bands from two starts, and keep the lower. Those have 7 to 35 images between their ends, whatever number the run has set, and springs of 5 eV/Å². FIRE moves them whole for up to 250 steps, and only then do their top images climb, by BFGS. They are given up 220 minutes into the search, and in this potential the search's other two limits on time are 180 minutes longer than usual.", "Fixed settings of DFT's correction of a hop: it takes up to 10 quasi-Newton steps, which start from the potential's force constants and move no atom over 0.2 Å. They end once the next is predicted to change the energy by under 0.02 eV, or 0.06 after the last that is allowed, and that change is added. A saddle whose first forces reach 0.15 eV/Å (rms) is also tested by a step off it, if any step is left.", "The remaining notes are on the crystal's structure and ground state.", "r²SCAN can give a metal moments that are too large, or that the real one lacks, and can choose the wrong order."], "caution": "Some of these results are doubtful; see the notes after them.", "structure": {"cell": {"a": 3.764, "c": 19.372}, "sites": [["La", "1a", 0, 0, 0], ["La", "2g", 0, 0, 0.1932], ["La", "2g", 0, 0, 0.3828], ["Sc", "1d", 0.5, 0.5, 0.5], ["Zn", "2h", 0.5, 0.5, 0.0961], ["Zn", "2h", 0.5, 0.5, 0.292]], "relaxed_in": "r²SCAN", "starting_structure": "a calculated one from the Alexandria database"}, "values": {"barrier_eV": 0.24, "path_crosses_the_crystal": "along a, or along a like direction in a separate row", "hops_calculated_in_DFT": [{"between": "form A and form A", "length_Å": 3.76, "direction": "along a", "saddle_above_the_lowest_form_eV": 0.24}], "energy_above_the_lowest_form_eV": {"form B": 0.0, "form A": 0.06, "form C": 0.3}, "neighbours_of_the_moving_atom": {"at_the_limiting_saddle": "3 Sc at 2.97 to 3.21 Å and 4 La at 3.11 to 3.54 Å", "nearest_other_atom_there": "Sc at 3.68 Å"}, "size_correction_in_the_barrier_eV": -0.02, "by_the_learned_potential_alone": {"barrier_eV": 0.17, "energies_along_the_limiting_hop_without_size_correction_eV": [0.0, 0.23, 0.12, 0.09, 0.06, 0.22, 0.1, 0.22, 0.12, 0.07, 0.15, 0.23, 0.1, 0.0], "limiting_hop_bows_by_Å": 1.6}}, "ground_state": {"method": "r²SCAN", "program": "dft", "energy_above_hull_meV_per_atom": 50, "magnetic_order": "ferromagnetic", "kind_of_order_is_decided_in_this_method": false}, "notes_on_the_results": {"notes": ["As the potential relaxes it, without DFT, the interstitial can rest in several forms. Form A is at (0.00, 0.50, 0.46), with 2 Sc at 2.76 Å and 2 La at 2.89 Å. Form B, which is 0.02 eV higher, is at (0.00, 0.30, 0.50), with 2 Sc at 2.75 Å and 2 La at 2.98 Å. Form C, which is 0.15 eV higher, is at (0.45, 0.48, 0.31), with 1 Zn at 3.06 Å, 8 La at 3.41 to 3.82 Å and 1 Sc at 3.50 Å (1 atom of Zn has moved 3.5 Å). Form D, which is 0.50 eV higher, is at (0.39, 0.50, 0.12), with 4 La at 3.05 to 3.53 Å and 5 Zn at 3.21 to 3.70 Å (2 atoms of Zn have moved up to 2.9 Å).", "The potential's figures are counted from its own lowest form, which it puts 0.02 eV below the one that is lowest in r²SCAN.", "The path passes a resting place that DFT didn't calculate, and that the potential, on a structure that it alone relaxed, puts within 0.06 eV of the lowest form. If DFT had it lower than that form, the barrier would be higher by the difference.", "In the potential, and before any correction for the cell's size, the limiting hop has a resting place on the way, 0.17 eV below the saddle.", "The supercell's net moment is 5.6 μB with the interstitial at rest, and 2.3 at the saddle. Each was started from one pattern of spins, and other states of the spins or orbitals, which weren't searched, could shift the barrier.", "On the potential's interstitial and saddle, r²SCAN found forces of 0.06 eV/Å (rms). Relaxing them in r²SCAN moved atoms by up to 0.16 Å. That took 1 step for the interstitial and 2 steps for the saddle.", "Of 40 candidate hops, the potential has a finished band for 30. The search dropped 2 of the 40 beforehand, for lying over about 5 eV halfway or for sliding to another resting place. With no correction for the cell's size, it has the limiting hop's top at 0.23 eV. The lowest hops that this calculation left to the potential are one from form B to form A, of 1.05 Å in the ac plane, with its top at 0.07 eV; one from form A to form A, of 2.65 Å along ⟨110⟩, at 0.46 eV; one from form B to form B, of 1.59 Å along ⟨110⟩, at 0.46 eV. Those with no finished band include one from form A to form C, in which 2 atoms move, by 2.81 and 2.43 Å, whose roughly relaxed middle lies at 0.46 eV.", "Joining hops into one network in all three directions takes 1.04 eV, by a calculation that rests partly on structures which only the potential relaxed.", "In the supercell the potential has 0.23 eV for the saddle that limits its own easiest path, and on the same structures, with no atom moved, a second potential, MACE-MPA-0, has 0.10 eV.", "The remaining notes are on the crystal's structure and ground state.", "The magnetic order is undecided, since the lowest states are too close to rank with confidence."]}, "run_times": {"this_property": ["The learned potential PET-OMat, relaxations and nudged elastic bands for an interstitial's hops, then single points of the smaller cell in MACE-MPA-0 (91 atoms, at least 30 paths, minima and saddles relaxed again with 181 atoms): 82 min on 16 vCPUs (AMD EPYC).", "The learned potential PET-OMat, finite-difference Hessian to precondition DFT's steps, 4 runs (91 atoms): 55 to 63 s each on 4 vCPUs (AMD EPYC), summing to 4.0 min.", "r²SCAN single point, 4 runs (91 atoms, 36 k-points, spin-polarised): 26 to 31 min each on 16 vCPUs (Intel Xeon), summing to 1.9 h.", "r²SCAN single point, 5 runs (91 atoms, 36 k-points, spin-polarised): 35 to 87 min each on 32 vCPUs (Intel Xeon), summing to 4.8 h.", "Together these used 205 vCPU-hours."]}}